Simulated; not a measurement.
{"title": "A matched pair for the selective deposition of Ru: Ru(acac)₂(CO)₂, with BuSH as the inhibitor, on Ru(0001) and on SiO₂", "precursor": "Ru(acac)₂(CO)₂ [bis(acetylacetonato)dicarbonylruthenium]", "inhibitor": "BuSH [butanethiol]", "co-reactant": "H₂ [hydrogen]", "series": ["Selective deposition: each precursor, after BuSH [butanethiol], on two surfaces. The first is bare Ru(0001), and the second is amorphous SiO₂ with 4.1 OH per nm²", "Selective deposition: Ru(acac)₂(CO)₂ [bis(acetylacetonato)dicarbonylruthenium], after each inhibitor, on two surfaces. The first is bare Ru(0001), and the second is amorphous SiO₂ with 4.1 OH per nm²"], "method": "Plane-wave PAW DFT, on periodic slabs. Learned potentials quenched any glass and proposed the poses and paths, and r²SCAN+rVV10 refined the lowest, so it gives the structures, bond lengths and charges. The other functionals' energies are single points on those structures, with hybrids only where the slab has a gap. A lower pose or path may exist, and only a few sorts of first reaction were searched. On a layer those were up to three sorts at what is left of the surface, and one attack on the inhibitor.", "known_errors": "Such calculations failed our test of whether they predict a measured selectivity. A kinetic rule, which we fixed beforehand, turned their energies into a call of growth on one surface, on the other, or with no selectivity. It was right for 22 of 50 published cases (44%), where always saying “no selectivity” is right for 25. Of the 25 selective cases it got 6 and had 3 backwards, and it called 9 of the other 25 selective. Where all the functionals agreed it was right for 19 of 38. On 24 further cases it got 11, as does that same guess. This tests the slabs, the energies and that rule together, and says nothing of any one energy's accuracy. The simpler comparisons of rates that are given here weren't tested themselves, and neither they nor the methods' agreement should be read as a forecast of whether or where a film grows. Each surface is one small, ideal patch, which is taken to stay as it is. A rate is that of the most reactive site that was found, however scarce, so a face with few such sites can seem as reactive as one with many. Steps, grain boundaries, dirt, later reactions, the precursor's decomposition in the gas and the growth of nuclei are left out, so a ratio of first steps' rates isn't a film's selectivity. This method's transition states missed our check against measurements: r²SCAN+rVV10 put 18 of 19, mostly of small molecules on silicon and metals, lower against the gas than experiments do, and was off by 0.38 eV on average (76% of their mean size, or 3.7 decades in a rate at 250 °C), and rev-vdW-DF2 by 0.30 eV (59%). A second check judged r²SCAN+rVV10's mean errors by pass marks that we fixed beforehand. Its measurements are mostly of small molecules, and its desorptions mostly of weakly bound ones, near 200 K. The 55 free-energy barriers to desorption from metals were 22% off, mostly too high, which passes, but is no better than guessing one value for all (rev-vdW-DF2 was 30% off, mostly too low, and misses). Without Au and Ag r²SCAN+rVV10's error is 32%, which would miss. The 31 on bare oxides and graphite were 18% off, which passes (rev-vdW-DF2 was 29% off, and misses). The 20 prefactors of desorption were 1.5 decades off, mostly too high, which only just passes, but is no better than guessing one value for all. The 16 free-energy barriers to a first reaction on metals were 26% off, mostly too low, which misses (rev-vdW-DF2 was 26% off, mostly too low, and misses). The 14 free-energy barriers to a layer's decomposition on metals were 51% off, mostly too high, which misses, and is no better than guessing one value for all (rev-vdW-DF2 was 50% off, and misses). The worst was four times too high, in a perfect layer that left its fragments no free site, and 3 more layers gave no value. The 10 chances that a precursor reacts at a collision were 4.2 decades off, too high in 8, which misses, and is no better than guessing one value for all (rev-vdW-DF2 was 4.0 decades off, too high in 8, and misses). About half of those references are our estimates from the dose that saturates a face, whereas the calculation is for its best site. The 12 chances that H₂ or CH₄ reacts at a collision with a metal were 1.6 decades off, too high in 12, which passes (rev-vdW-DF2 was 1.0 decades off, too high in 10, and passes). The 43 full layers' densities were 27% off, which misses. On metals the outcome was right for 42 of 43 molecules that react on heating, and 18 of 27 that leave whole, which misses. Another 5 of its slowest cases hadn't ended. No rate was checked for a precursor of Mo, Ru or Hf, on a native oxide, or for any precursor on a layer. The SiO₂ slab isn't in its lowest form. The values here count from the slab as it was prepared, unless they say otherwise.", "definitions": "Energies are electronic ones, in eV, with no zero-point term. A binding energy, a top and a reaction energy count from the surface and the molecule apart, and are negative where they lie lower. A reaction's top is its highest saddle, or what stands in for one, and its products may lie higher still. Its barrier is that top above the whole molecule's bound state, as it's given. No barrier was searched between that state and the gas or a path's start, so the desorption barrier is taken as the binding's size. A reaction's values are those of the site where its path was followed, and its product may lie lower at another. A table of the fastest reaction's rates takes each method's own fastest at each temperature. But on a layer each reaction's way in from the gas was followed too, and gives the top where it's the harder step. A layer's loss counts from the intact layer, with any co-reactant apart. It's that of one of the better-held molecules, so a weaker one may go sooner, and the last ones later. A method that has no value for it is given r²SCAN+rVV10's in the fates. Those and the uptakes are a freshly dosed layer's, before any co-reactant. A star marks what is bound to the surface, and ·H a molecule or ligand that has taken up a hydrogen.", "rates": {"about": "Rates are by transition-state theory, from each named method's energies on r²SCAN+rVV10's structures, with a value for each temperature. The spread is the range of the methods' logarithms. rev-vdW-DF2 and optB88-vdW are close kin, so their agreement shows little. Gases are ideal, with their translation, rigid rotation, symmetry number and spin. Calculated vibrations are r²SCAN+rVV10's harmonic ones, of the whole molecule and of the surface's light atoms that it engages. A small imaginary one counts as real, and any under 50 cm⁻¹ is raised to that. Estimated vibrations come from a rule of ours, which turns a gas's rigid motions into soft vibrations and is fitted to calculated ones, so their prefactors are only typical ones. On 919 calculated states, most of them outside that fit, it misses the free energy's thermal part by 12% on average (about 13-fold in a rate at 280 °C), and by far more with bulky ligands, so it's shifted to match a like calculated state where there is one. For a bulky precursor that is bonded or reacting on an insulator's layer, that shift instead comes from fits of ours to how tightly its structure is held, made on about 4,000 calculated states. With each face left out in turn, they miss those states' thermal part by 5% on average (about threefold in a rate at 250 °C). They're less sure in the most crowded states, and at a top that is no saddle. On a conductor's layer the same fits are used, and are less sure, since they were made on insulators. They're corrected there by half of their mean miss on the clean face, for that precursor or else for others. Every site is taken to cover 0.2 nm², to match the calculated one, to ignore its neighbours and to trap each molecule that strikes it while it's empty. Desorption follows from that by detailed balance. “At once” marks a constant over kT/h, about 10¹³ s⁻¹, where this theory fails and no spread is given. A reaction's rate is how fast an unreacted site is converted for good, if that were its only reaction. A product can fall back until its by-product leaves, or until a further step uses it up, which is assumed to take a second. Only the time that a site spends unreacted is counted, so a rate can exceed that step's. A layer's group that leaves as a molecule counts as lost only once it's in the gas. An H atom that splits off an arriving molecule on a metal is assumed not to return. The rate includes the wait for a molecule, so it can't exceed the collisions, and methods that all reach that limit may still differ on the barrier. Tunnelling, other conformers and a weakly bound molecule's free gliding are left out, so the spread isn't the whole error. These are single steps on an ideal face, and not rates of growth.", "celsius": [150, 250, 350], "pressures_Pa": {"precursor": 10, "inhibitor": 100, "co-reactant": 100}}, "surfaces": {"Ru(0001)": {"is": "bare Ru(0001)", "work_function_eV": {"r²SCAN+rVV10": 5.14}}, "SiO₂": {"is": "amorphous SiO₂ with 4.1 OH per nm²", "note": "This is one patch of 1.5 nm² of one glass, whose sites differ from each other and from other patches'. It has strained small rings, and hollows about 5 Å deep.", "slab's_band_edges_from_the_vacuum_eV": {"r²SCAN+rVV10": {"highest_filled": -8.15, "lowest_empty": -1.93}, "HSE06-D3(BJ)": {"highest_filled": -9.09, "lowest_empty": -1.75}}}}, "precursor_on_the_clean_surfaces": {"Ru(0001)": {"doubts": ["Some of these results are doubtful; see the notes after them."], "whole_molecule": {"held_by": "5 bonds between its C and the face's Ru, 3 bonds between its Ru and the face's Ru and 4 bonds between its O and the face's Ru", "shortest_distances_Å": {"its C to the face's Ru": 2.04, "its Ru to the face's Ru": 2.56, "its O to the face's Ru": 2.09}, "its_most_stretched_bond": "Ru–O, by 116%", "bader_charge_of_the_bound_molecule_e": -1.45, "binding_energy_eV": {"r²SCAN+rVV10": -4.32, "rev-vdW-DF2": -3.51, "optB88-vdW": -3.38, "spread": "0.94 eV (22%)"}, "vibrations": "calculated", "desorption": {"log10_prefactor_per_second_at_250_C": 20.9, "log10_rate_constant_per_second": {"r²SCAN+rVV10": [-31.3, -21.3, -14.5], "rev-vdW-DF2": [-21.7, -13.5, -8.0], "optB88-vdW": [-20.1, -12.2, -6.9], "spread": [11.2, 9.1, 7.6]}}}, "fastest_reaction_by_r²SCAN+rVV10_at_250_C": {"equation": "Ru(acac)₂(CO)₂ → C₁₂H₁₃O₆Ru* + H*, by C–H scission", "doubts": ["Some of these results are doubtful; see the notes after them."], "sort": "scission of one of its C–H bonds", "lengths_at_its_top_Å": {"C–H, parting": 1.4}, "bader_charge_of_the_gas's_atoms_at_its_end_e": -1.39, "reaction_energy_eV": {"r²SCAN+rVV10": -4.4, "rev-vdW-DF2": -3.51, "optB88-vdW": -3.37, "spread": "1.03 eV (23%)"}, "vibrations": "calculated and estimated", "log10_prefactor_per_second_at_250_C": 12.0, "notes_on_the_results": {"doubts": ["By r²SCAN+rVV10 at 250 °C its H could return within a second, so its rate holds only if that H is carried off.", "Its reaction energy is that of a lower form of the product, to which no way was calculated."]}}, "other_reactions": [{"equation": "Ru(acac)₂(CO)₂ → Ru(acac)₂(CO)* + CO*", "doubts": ["Some of these results are doubtful; see the notes after them."], "r²SCAN+rVV10": {"reaction_energy_eV": -4.27}, "notes_on_the_results": {"doubts": ["At 250 °C its product mostly falls back.", "Its reaction energy is that of a lower form of the product, to which no way was calculated."]}}, {"equation": "Ru(acac)₂(CO)₂ → Ru(acac)(CO)₂* + acac*", "doubts": ["Some of these results are doubtful; see the notes after them."], "r²SCAN+rVV10": {"reaction_energy_eV": -4.32}, "notes_on_the_results": {"doubts": ["At 250 °C its product mostly falls back.", "One of its bonds parts where no saddle was located, so its saddle is that of another stage.", "On its path the molecule comes near its periodic image, so the values include that contact.", "Its reaction energy is that of a lower form of the product, to which no way was calculated."]}}], "notes_on_the_results": {"doubts": ["The bound molecule has a bond far longer than in the gas (Ru–O, by 116%), so it's only loosely called whole. Its binding, and the barriers that count from it, are those of a molecule that has already opened or partly come apart."]}}, "SiO₂": {"cell": "1.45 nm², 101 atoms before the gas, 1×1 k-points and 540 eV", "doubts": ["Some of these results are doubtful; see the notes after them."], "whole_molecule": {"held_by": "2 hydrogen bonds between its O and the face's H", "shortest_distances_Å": {"its O to the face's H": 1.76}, "bader_charge_of_the_bound_molecule_e": 0.08, "binding_energy_eV": {"r²SCAN+rVV10": -1.33, "rev-vdW-DF2": -1.21, "optB88-vdW": -1.55, "HSE06-D3(BJ)": -1.38, "ωB97M-V": -1.39, "spread": "0.34 eV (26%)"}, "vibrations": "calculated", "desorption": {"log10_prefactor_per_second_at_250_C": 20.5, "log10_rate_constant_per_second": {"r²SCAN+rVV10": [5.7, 8.6, 10.5], "rev-vdW-DF2": [7.1, 9.7, 11.4], "optB88-vdW": [3.1, 6.4, 8.7], "HSE06-D3(BJ)": [5.1, 8.1, 10.0], "ωB97M-V": [5.0, 8.0, 10.0], "spread": [4.0, 3.3, 2.7]}}}, "fastest_reaction_by_r²SCAN+rVV10_at_250_C": {"equation": "O–H* + Ru(acac)₂(CO)₂ → O–Ru(acac)(CO)₂* + Hacac", "doubts": ["Its top is the highest structure on the lowest way through all that DFT's search calculated, and may be no true saddle.", "Its rate, and any one energy for its whole equation, let the by-product leave as the product takes its settled form, which has more bonds to the face. No barrier to that was searched for, so the rate is an upper limit.", "Some of these results are doubtful; see the notes after them."], "sort": "exchange of its acac with the face's O–H", "lengths_at_its_top_Å": {"O–H, parting": 1.04, "H–O, forming": 1.41, "Ru–O, forming": 2.68}, "reaction_energy_with_the_by_product_in_the_gas_eV": {"r²SCAN+rVV10": 0.19, "rev-vdW-DF2": 0.26, "optB88-vdW": 0.15, "HSE06-D3(BJ)": 0.15, "ωB97M-V": 0.14, "spread": "0.12 eV (63%)"}, "vibrations": "calculated", "log10_prefactor_per_second_at_250_C": 12.5, "notes_on_the_results": {"doubts": ["An approximate top stands in for its transition state, so its rate is rough.", "On its path the molecule comes near its periodic image, so the values include that contact."]}}, "other_reactions": [{"equation": "Ru(acac)₂(CO)₂ → Ru(acac)₂(CO)* + CO", "r²SCAN+rVV10": {"reaction_energy_with_the_by_product_in_the_gas_eV": 0.46}}], "notes_on_the_results": {"doubts": ["D3's coefficients for Ru switch near these structures, by a step of about 0.09 eV for each such atom, so HSE06-D3(BJ)'s values are less sure."]}}}, "inhibitor_on_the_clean_surfaces": {"Ru(0001)": {"cell": "1.01 nm², 64 atoms before the gas, 3×3 k-points and 510 eV", "whole_molecule": {"held_by": "2 bonds between its S and the face's Ru", "shortest_distances_Å": {"its S to the face's Ru": 2.3}, "bader_charge_of_the_bound_molecule_e": -0.01, "binding_energy_eV": {"r²SCAN+rVV10": -2.08, "rev-vdW-DF2": -1.77, "optB88-vdW": -1.71, "spread": "0.37 eV (18%)"}, "vibrations": "calculated", "desorption": {"log10_prefactor_per_second_at_250_C": 18.3, "log10_rate_constant_per_second": {"r²SCAN+rVV10": [-5.8, -1.2, 1.9], "rev-vdW-DF2": [-2.1, 1.8, 4.5], "optB88-vdW": [-1.4, 2.4, 4.9], "spread": [4.4, 3.6, 3.0]}}}, "fastest_reaction_by_r²SCAN+rVV10_at_250_C": {"equation": "BuSH → SBu* + H*, by S–H scission", "sort": "scission of its S–H bond", "lengths_at_its_top_Å": {"S–H, parting": 1.4}, "bader_charge_of_the_gas's_atoms_at_its_end_e": -0.54, "vibrations": "calculated", "log10_prefactor_per_second_at_250_C": 12.3}, "other_reactions": [{"equation": "BuSH → C₄H₉S* + H*, by C–H scission", "doubts": ["Some of these results are doubtful; see the notes after them."], "notes_on_the_results": {"doubts": ["Its reaction energy is that of a lower form of the product, to which no way was calculated."]}}]}, "SiO₂": {"cell": "1.45 nm², 101 atoms before the gas, 1×1 k-points and 540 eV", "whole_molecule": {"held_by": "2 hydrogen bonds between its S and the face's H", "shortest_distances_Å": {"its S to the face's H": 2.17}, "bader_charge_of_the_bound_molecule_e": 0.09, "binding_energy_eV": {"r²SCAN+rVV10": -0.94, "rev-vdW-DF2": -0.9, "optB88-vdW": -1.14, "HSE06-D3(BJ)": -1.03, "ωB97M-V": -0.94, "spread": "0.24 eV (26%)"}, "vibrations": "calculated", "desorption": {"log10_prefactor_per_second_at_250_C": 17.4, "log10_rate_constant_per_second": {"r²SCAN+rVV10": [7.6, 9.5, 10.8], "rev-vdW-DF2": [8.1, 9.9, 11.1], "optB88-vdW": [5.2, 7.5, 9.1], "HSE06-D3(BJ)": [6.5, 8.6, 10.0], "ωB97M-V": [7.6, 9.5, 10.8], "spread": [2.9, 2.4, 2.0]}}}, "fastest_reaction_by_r²SCAN+rVV10_at_250_C": {"equation": "OH* + BuSH → SBu* + H₂O", "sort": "condensation of its S–H with the face's O–H group", "lengths_at_its_top_Å": {"S–H, parting": 1.68, "Si–O, parting": 1.74, "H–O, forming": 1.16, "Si–S, forming": 2.47}, "desorption_barrier_of_the_by_product_eV": {"r²SCAN+rVV10": 0.2, "rev-vdW-DF2": 0.06, "optB88-vdW": 0.13, "HSE06-D3(BJ)": 0.06, "ωB97M-V": 0.17, "spread": "0.14 eV (70%)"}, "vibrations": "calculated", "log10_prefactor_per_second_at_250_C": 11.9}, "other_reactions": [{"equation": "BuSH → SBu* + H*, by S–H scission, opening one of the face's Si–O bonds", "notes_on_the_results": {"doubts": ["At 250 °C its product mostly falls back.", "A path with a saddle 0.12 eV lower was passed over, for its poorer product or its other stages."]}}]}}, "inhibitor_layers": {"Ru(0001)": {"form": "a layer of C₄H₉S from BuSH, held by S–Ru bonds (BuSH → C₄H₉S* + ½ H₂)", "molecules_in_the_cell": 9, "molecules_per_nm2": 5.7, "height_Å": 7.7, "bonds_to_the_face": {"S–Ru": {"for_each_molecule": 2.8, "mean_Å": 2.37}}, "share_of_the_face_hidden_from_above": 0.99, "widest_opening_from_above_Å": 0.2, "widest_opening_with_one_missing_Å": 2.3, "energy_of_adding_the_first_eV": {"r²SCAN+rVV10": -2.93, "rev-vdW-DF2": -2.64, "optB88-vdW": -2.6, "spread": "0.33 eV (11%)"}, "loss_by_heat": {"equation": "C₄H₉S* → C₄H₉* + S*", "doubts": ["Some of these results are doubtful; see the notes after them."], "reaction_energy_eV": {"r²SCAN+rVV10": 0.16, "rev-vdW-DF2": 0.11, "optB88-vdW": 0.09, "spread": "0.07 eV (44%)"}, "vibrations": "calculated and estimated", "log10_rate_of_crossing_its_top_per_molecule_per_second": {"r²SCAN+rVV10": [4.7, 6.3, 7.4], "rev-vdW-DF2": [5.4, 6.8, 7.8], "optB88-vdW": [5.0, 6.5, 7.6], "spread": [0.7, 0.5, 0.4]}, "notes_on_the_results": {"doubts": ["By r²SCAN+rVV10 at 250 °C its product mostly falls back, so its rate of crossing is an upper limit on its decomposing by this path.", "In C₄H₉S* → C₄H₉* + S* nothing was followed to the gas. Its products were reached by no joined path, and may still lie far above their lowest places. So the molecule may decompose nearly as fast as it crosses that top.", "Its reaction energy is that of a lower form of the product, to which no way was calculated.", "The layer is crowded, in that its weakest molecule gains 1.0 eV less than a lone one in r²SCAN+rVV10. Any one molecule's loss can relieve that, so a fast loss may only thin the layer.", "Some states of C₄H₉S* → C₄H₈ + SH* were found at another of the layer's molecules than its first path, so the atoms that are listed for those may be a bystander's."]}}, "loss_by_H₂": {"equation": "C₄H₉S* + H₂ → BuSH + H*", "doubts": ["Some of these results are doubtful; see the notes after them."], "note": "In r²SCAN+rVV10 its top is crossed far faster than this, and the rate is set by the escape of what leaves.", "reaction_energy_with_the_by_product_adsorbed_eV": {"r²SCAN+rVV10": 0.46, "rev-vdW-DF2": 0.58, "optB88-vdW": 0.65, "spread": "0.19 eV (41%)"}, "reaction_energy_with_the_by_product_in_the_gas_eV": {"r²SCAN+rVV10": 1.57, "rev-vdW-DF2": 1.49, "optB88-vdW": 1.74, "spread": "0.25 eV (16%)"}, "vibrations": "calculated", "log10_rate_per_molecule_per_second": {"r²SCAN+rVV10": [-9.5, -5.2, -2.9], "rev-vdW-DF2": [-7.8, -4.5, -2.4], "optB88-vdW": [-10.8, -6.9, -4.3], "spread": [3.0, 2.4, 1.9]}, "notes_on_the_results": {"doubts": ["Another proposed path, which might be lower, came to nothing in DFT.", "A stretch of its way has no located saddle, and a higher one may lie there.", "Its saddle is very loose, or another motion's.", "This is of H₂'s binding. No bound state of the whole molecule was found.", "The layer is crowded, in that its weakest molecule gains 1.0 eV less than a lone one in r²SCAN+rVV10. Any one molecule's loss can relieve that, so a fast loss may only thin the layer."]}}}, "SiO₂": {"form": "a layer of C₄H₉S from BuSH, held by S–Si bonds, in place of some of the face's OH (BuSH + OH* → C₄H₉S* + H₂O)", "molecules_in_the_cell": 5, "molecules_per_nm2": 3.4, "height_Å": 3.5, "bonds_to_the_face": {"S–Si": {"for_each_molecule": 1.0, "mean_Å": 2.11}}, "share_of_the_face_hidden_from_above": 0.94, "widest_opening_from_above_Å": 1.6, "widest_opening_with_one_missing_Å": 2.4, "face's_protons_left_in_the_cell": {"O–H": 1}, "energy_of_adding_the_first_eV": {"r²SCAN+rVV10": 0.24, "rev-vdW-DF2": 0.19, "optB88-vdW": 0.06, "HSE06-D3(BJ)": 0.06, "ωB97M-V": 0.2, "spread": "0.18 eV (75%)"}, "notes_on_the_results": {"doubts": ["By r²SCAN+rVV10 this form wouldn't be taken up in 100 s at 100 Pa and then stay for a second, between 100 and 300 °C, so the layer may not form.", "At 200 °C, with the inhibitor at 100 Pa and what it gives off at 0.1 Pa, this layer's free energy is about 1.7 eV a cell above that of the clean face, by r²SCAN+rVV10 and a lone molecule's thermal terms. So it would fill only with more of the inhibitor, or less of that gas."]}}}, "precursor_on_a_full_layer": {"Ru(0001)": {"note": "These take the layer as given, though r²SCAN+rVV10 doesn't show it to stay at 150 or 250 or 350 °C.", "not_searched": ["The clean face's reaction Ru(acac)₂(CO)₂ → C₁₂H₁₃O₆Ru* + H*, by C–H scission wasn't searched here."], "whole_molecule": {"held_by": "no bond or hydrogen bond, going by distances", "shortest_distances_Å": {"its C to an inhibitor's H": 2.74}, "height_of_its_Ru_above_the_undisturbed_layer's_highest_heavy_atom_Å": 3.4, "bader_charge_of_the_bound_molecule_e": -0.01, "binding_energy_eV": {"r²SCAN+rVV10": -0.62, "rev-vdW-DF2": -0.52, "optB88-vdW": -0.82, "spread": "0.30 eV (48%)"}, "vibrations": "estimated", "desorption": {"log10_rate_constant_per_second": {"r²SCAN+rVV10": [12.7, "at once", "at once"], "rev-vdW-DF2": ["at once", "at once", "at once"], "optB88-vdW": [10.3, 11.9, 13.0]}}}}, "SiO₂": "It wasn't calculated, since this layer isn't shown to stay at any of these temperatures, by any of the methods."}, "precursor_on_a_layer_with_one_molecule_missing": {"Ru(0001)": {"note": "These take the layer as given, though r²SCAN+rVV10 doesn't show it to stay at 150 or 250 or 350 °C.", "not_searched": ["The clean face's reaction Ru(acac)₂(CO)₂ → C₁₂H₁₃O₆Ru* + H*, by C–H scission wasn't searched here."], "whole_molecule": {"held_by": "no bond or hydrogen bond, going by distances", "shortest_distances_Å": {"its H to an inhibitor's H": 2.13}, "height_of_its_Ru_above_the_undisturbed_layer's_highest_heavy_atom_Å": 2.1, "bader_charge_of_the_bound_molecule_e": -0.02, "binding_energy_eV": {"r²SCAN+rVV10": -0.77, "rev-vdW-DF2": -0.67, "optB88-vdW": -1.06, "spread": "0.39 eV (51%)"}, "vibrations": "estimated", "desorption": {"log10_prefactor_per_second_at_250_C": 18.7, "log10_rate_constant_per_second": {"r²SCAN+rVV10": [10.9, 12.4, "at once"], "rev-vdW-DF2": [12.0, "at once", "at once"], "optB88-vdW": [7.4, 9.5, 11.0], "spread": [4.6, null, null]}}}, "fastest_reaction_by_r²SCAN+rVV10_at_250_C": {"doubts": ["Its way in between the inhibitors wasn't followed all the way from the gas, and may have a higher point.", "Some of these results are doubtful; see the notes after them."], "sort": "scission of its Ru–CO bond", "lengths_at_its_top_Å": {"Ru–C, parting": 2.92}, "vibrations": "estimated", "log10_prefactor_per_second_at_250_C": 6.1, "notes_on_the_results": {"doubts": ["A constrained structure stands in for its transition state, so its rate is rough. By r²SCAN+rVV10 at 250 °C its product mostly falls back, so its rate rests on the assumed further step, and would be higher if that is quicker, as when its parts move apart on the metal or one of them desorbs.", "Its top is a structure with its reacting bonds held near the proposed lengths, since DFT's own scan from there met no smooth crest (a tenth of such scans rose by over 0.2 eV and then fell).", "Its product has a C₅H₇O₂ with no bond to the face or the layer. Whether that would stay wasn't calculated.", "The search moved inhibitors by up to 2.4 Å across the face, and the energies include that. No barrier to those moves was calculated, so the layer may block more than this shows.", "Other bonds changed too, or an inhibitor was pushed up, and the energies include that."]}}}, "SiO₂": "It wasn't calculated, since this layer isn't shown to stay at any of these temperatures, by any of the methods."}, "comparison": {"about": "These are calculated steps on ideal slabs, and no forecast of whether or where a film grows, even where the methods agree. A rule that we built on such steps called 22 of 50 published cases of selective deposition rightly (44%), where always saying “no selectivity” gets 25. What follows comes from the same states as the rates above. The precursor's uptake is how often an empty site gains it for at least a second. Where the bound molecule stays that long, every collision is assumed to count, less any that a calculated saddle before that state turns back. Otherwise it's the collisions times the chance of its likeliest reaction that leaves its central atom there. It has a range where a product can fall back or carry that atom off, or where the whole molecule, if it ignored its neighbours, would fill most sites but leaves within a second, as the further step that uses that state up takes a second or no time. Where r²SCAN+rVV10 has a by-product leave within that second, its calculated exit is the further step, and gives no range. By our own criterion the inhibitor stays where a lone molecule takes the layer's form within 100 s at 100 Pa, and then can't return to the gas within a second. A form that loses an H to a metal, or an acidic one to a bare metallic nitride's N or a metal's adsorbed O (whose hop to the metal is assumed), stays instead unless it's over 0.2 eV uphill in free energy, with that H adsorbed or gone as H₂ at 0.1 Pa, and always where we lack the H's energy. The layer is then taken to be complete, unless heat removes one of its molecules, or takes one over the top of a scission on a metal (other than a β hydrogen's), within a second, which may only thin it, and the precursor then has no rate. Nor has it where a form that wouldn't last crosses such a top, or loses one of two fragments other than H, sooner than it returns to the gas. Otherwise, where no form stays the surface is taken to be clean, though a few molecules may still break there, and where only another form does, whose layer wasn't calculated, the precursor has no rate. A layer is full by our own cut-off on what a further molecule gains, and a missing molecule's site is as it was before the inhibitor came. Further bonds, cross-links and reactions of a molecule's leftover ligands are left out, and only a few sorts of loss were searched. A form that has given off a by-product is assumed not to return, though on a hydroxylated oxide it might, by taking a neighbouring OH's proton.", "the_inhibitor's_fate": {"Ru(0001)": {"r²SCAN+rVV10": ["thins or decomposes", "thins or decomposes", "thins or decomposes"], "rev-vdW-DF2": ["thins or decomposes", "thins or decomposes", "thins or decomposes"], "optB88-vdW": ["thins or decomposes", "thins or decomposes", "thins or decomposes"]}, "SiO₂": {"r²SCAN+rVV10": ["reacts too slowly to stay", "reacts too slowly to stay", "reacts too slowly to stay"], "rev-vdW-DF2": ["reacts too slowly to stay", "reacts too slowly to stay", "reacts too slowly to stay"], "optB88-vdW": ["reacts too slowly to stay", "reacts too slowly to stay", "reacts too slowly to stay"], "HSE06-D3(BJ)": ["reacts too slowly to stay", "reacts too slowly to stay", "reacts too slowly to stay"], "ωB97M-V": ["reacts too slowly to stay", "reacts too slowly to stay", "reacts too slowly to stay"]}}, "log10_of_the_precursor's_uptake_on_Ru(0001)_over_that_on_SiO₂": {"without the inhibitor": {"r²SCAN+rVV10": [5.9, 6.3, 6.6], "rev-vdW-DF2": [6.8, 7.0, 7.2], "optB88-vdW": ["0.0 to 3.0", 3.4, 4.1], "spread": [6.8, 3.6, 3.1]}}, "at_250_C": {"the inhibitor": "By r²SCAN+rVV10, on Ru(0001) the inhibitor thins or decomposes, and on SiO₂ it reacts too slowly to stay. On Ru(0001) heat breaks up a better-held molecule of the layer in very roughly 10^-6 s (C₄H₉S* → C₄H₉* + S*, +0.2 eV), though its fragments may rejoin. What that leaves can differ from the calculated gap.", "without the inhibitor": "By r²SCAN+rVV10, on Ru(0001) the precursor binds by 4.3 eV and stays, and is assumed to be taken up at every collision, which is an upper limit, as any barrier on its way in is left out. On Ru(0001) its bound state already has a bond far longer than in the gas, and so is partly reacted. On SiO₂ the precursor is taken up by reacting (O–H* + Ru(acac)₂(CO)₂ → O–Ru(acac)(CO)₂* + Hacac), at very roughly 10^-2 s⁻¹. On SiO₂ the top is approximate, so the rate is rough. On SiO₂ part of that reaction's way has no calculated top, so the rate may be too high. Its calculated uptake is at least tenfold faster on Ru(0001) by all 3 methods. It's over 1 s⁻¹ on both by optB88-vdW."}}, "run_times": {"about": "Measured hours of all the calculations that this pair draws on, most of which other records share. A card is a GPU.", "programs": ["dft", "dft", "PET-MAD-S 1.6.0", "dft-python", "simple-dftd3 1.7"], "r²SCAN+rVV10": {"core_hours": 3560.53, "card_hours": 0.21}, "rev-vdW-DF2": {"core_hours": 327.54}, "optB88-vdW": {"core_hours": 425.68}, "HSE06-D3(BJ)": {"core_hours": 26.71, "card_hours": 0.09}, "ωB97M-V": {"core_hours": 246.12, "card_hours": 0.15}, "searches, and other runs": {"core_hours": 1280.3, "card_hours": 0.31}}}